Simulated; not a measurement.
{"formula": "Mn3SbTe3", "space_group": "P6_3/m", "property": "magnetic ground state among collinear orders", "method": {"name": "r²SCAN+rVV10", "program": "dft", "known_error": "On metals of V to Ni other than oxides and halides in our tests, it told rightly whether a magnet has a net moment or is an antiferromagnet in 82 of 96, made strong magnets' net moments 14% too large on average, and gave moments to 13 of 22 that have no magnetic order. Its competing phases and elements may have used one too. Put on one zero, their energies agreed within 0.13 meV per atom in nine of ten, but about one magnetic run in fifty ended in another state."}, "notes": ["The moments are spins alone, and a site's is that within a sphere whose radius is about 0.4 of its atom's shortest bond.", "The values with spin–orbit coupling rest on a further run, with no atom moved and the spins started along c. All the others leave it out.", "r²SCAN+rVV10 can give a metal moments that are too large, or that the real one lacks, and can choose the wrong order.", "r²SCAN's large moments on Mn made several metals' volumes over 5% too large in our tests."], "caution": "Some of these results are doubtful; see the notes after them.", "structure": {"cell": {"a": 10.388, "c": 4.027}, "sites": [["Mn", "6h", 0.4829, 0.1198, 0.25], ["Sb", "2c", "1/3", "2/3", 0.25], ["Te", "6h", 0.3512, 0.2946, 0.25]], "relaxed_in": "r²SCAN+rVV10", "starting_structure": "a calculated one, made by putting other elements into a structure from the Materials Project or the Crystallography Open Database and relaxing it with the learned potential PET-OMat"}, "values": {"magnetic_order": "antiferromagnetic", "kind_of_order_is_decided_in_this_method": true, "net_moment_μB_per_formula_unit": 0.0, "site_moments_μB": {"Mn": [3.95, -3.95], "Sb": [0.36, -0.36], "Te": [0.07, -0.07]}, "with_spin_orbit": {"sizes_of_spin_moments_μB": {"Mn": 3.95, "Sb": 0.34}}, "without_it_on_the_same_k_points": {"sizes_of_spin_moments_μB": {"Mn": 3.95, "Sb": 0.35}}, "list_of_orders": [{"order": "the ground state's order (spins opposed in none of the Mn–Mn pairs at 3.49 Å and all at 3.59 Å)", "energy_meV_per_magnetic_atom": -7.8}, {"order": "parallel spins", "energy_meV_per_magnetic_atom": 0}, {"order": "spins opposed in 1/3 of the Mn–Mn pairs at 3.49 Å and 1/3 at 3.59 Å", "energy_meV_per_magnetic_atom": 47}, {"order": "spins opposed in 1/3 of the Mn–Mn pairs at 3.49 Å and 2/3 at 3.59 Å", "energy_meV_per_magnetic_atom": 51}]}, "ground_state": {"method": "r²SCAN+rVV10", "program": "dft", "energy_above_hull_meV_per_atom": 127}, "notes_on_the_results": {"notes": ["By their coarse meshes of k-points, the list's energies can be several meV off.", "Spins are opposed in all of the Mn–Mn pairs at 3.35 Å and in none at 3.60 Å. The spins form alternating (001) layers, 2.0 Å apart.", "This is the lowest state found from 12 collinear starts. The list's distances and energies, per Mn, are from rougher runs with fewer k-points, on the structure relaxed from parallel spins. With the two compared states relaxed and with the full k-points, this state lies 32 meV per Mn below parallel spins. The list leaves out further states, from +67 up.", "This order ends lower than in the list, after a relaxation that strains the crystal by up to 1.7% and shifts atoms by up to 0.12 Å."]}}